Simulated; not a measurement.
{"formula": "K3In3RuO8", "space_group": "R-3m", "property": "band gap", "method": {"name": "HSE06, without phonons or spin–orbit coupling", "program": "dft", "known_error": "In our one test on a magnet of a 4d or 5d metal HSE06's gap was about 2 eV wider than the measured one, and in 44 magnetic insulators of 3d metals it missed by 0.7 eV on average."}, "notes": ["HSE06 with spin–orbit coupling isn't set up here for magnets.", "Spin–orbit coupling, which is left out, may change this gap.", "Coordinates of k are in the reciprocal axes of the conventional cell.", "The remaining notes are on the crystal's structure and ground state.", "r²SCAN can choose the wrong magnetic order, or give one to a crystal that really has none."], "caution": "Some of these results are doubtful; see the notes after them.", "structure": {"cell": {"a": 6.496, "c": 18.449}, "sites": [["K", "9d", 0.5, 0, 0.5], ["In", "9e", 0.5, 0, 0], ["Ru", "3a", 0, 0, 0], ["O", "6c", 0, 0, 0.2725], ["O", "18h", 0.1549, 0.8451, 0.0574]], "relaxed_in": "r²SCAN", "starting_structure": "a calculated one from the Alexandria database"}, "values": {"band_gap_eV": 1.88, "gap_type": "direct", "valence_top_at": "zone-boundary point k = (0, 0.5, 1)", "conduction_bottom_at": "zone-boundary point k = (0, 0.5, 1)", "least_direct_gap_eV": 1.88, "band_gap_with_spin_orbit_eV": null}, "ground_state": {"method": "r²SCAN", "program": "dft", "energy_above_hull_meV_per_atom": 21, "band_gap_eV": 0.46, "magnetic_order": "ferromagnetic", "kind_of_order_is_decided_in_this_method": false}, "notes_on_the_results": {"notes": ["Both edges belong to the minority spin.", "HSE06's state is the lower of two that were found with the d or f orbitals filled differently, by 29 meV per atom.", "HSE06 can hold up moments and open a false gap in a compound of a 4d or 5d metal that is really a metal, as many ruthenates and molybdates are.", "The remaining notes are on the crystal's structure and ground state.", "The magnetic order is undecided, since the lowest states are too close to rank with confidence.", "The gap depends on the order: in r²SCAN and on the same k-points, another state, with opposed spins and no net moment, has a gap that is 0.07 eV wider.", "The ground state leaves out spin–orbit coupling, which is strong on Ru, and can change or remove the moments, and with them the order and any gap."]}, "run_times": {"this_property": ["HSE06 single point with band energies (15 atoms, 50 k-points, bands at 3 k-points, spin-polarised): 2.6 min on 16 vCPUs (Intel Xeon).", "PBEsol+U single point, 2 runs (15 atoms, 16 k-points, spin-polarised): 7 to 10 s each on 4 vCPUs (Intel Xeon).", "PBEsol+U search for the lowest filling of the orbitals (15 atoms, 16 k-points, spin-polarised, light settings): 1.8 min on 4 vCPUs (Intel Xeon).", "HSE06 single point with band energies (15 atoms, 50 k-points, bands at 3 k-points, spin-polarised): 1.9 min on 16 vCPUs (Intel Xeon).", "Together these used 79 vCPU-minutes."]}}